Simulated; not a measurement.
{"formula": "Ca4PtO6", "space_group": "R-3c", "property": "surface energy and band edges", "of": {"face": "(1 1 -2 0)", "termination": "Ca2O2, with Ca at 0.39 Å beneath it as cut"}, "method": {"name": "r²SCAN on a slab, with HSE06 for the band edges that are marked so", "program": "dft", "known_error": "In our tests on ten faces, ionisation energies were on average 0.4 eV off in HSE06 and 0.8 in r²SCAN, and up to 1.1 and 1.7 too low (MgO), and seven faces' affinities 0.3 and 0.4 eV off on average, and up to 0.9 and 1.2; the surface energy is untested."}, "notes": ["The band edges are the crystal's own, and leave out the face's states in the gap.", "The cut breaks 26.5 Ca–O (2.40 to 2.73 Å) bonds per nm², for the two new faces together.", "The slab is bare and stoichiometric. A learned potential (PET-OMat) chose its cut and starting positions, from which r²SCAN relaxed it, with its middle held. A reconstruction may have been missed.", "The values leave out spin–orbit coupling.", "The remaining notes are on the crystal's structure and ground state.", "In our tests on compounds of Rh, Ir, Pd, Pt or Au with oxygen or a halogen, the gap in r²SCAN was typically 30 to 50% narrower than HSE06's, which may itself be too wide."], "caution": "Some of these results are doubtful; see the notes after them.", "structure": {"cell": {"a": 9.317, "c": 11.209}, "sites": [["Ca", "6a", 0, 0, 0.25], ["Ca", "18e", 0.3635, 0, 0.25], ["Pt", "6b", 0, 0, 0], ["O", "36f", 0.0334, 0.1923, 0.3951]], "relaxed_in": "r²SCAN", "starting_structure": "a measured one from the Crystallography Open Database", "slab": {"atoms": 110, "thickness_A": 23.3, "surface_cell": {"a": 6.55, "b": 9.21, "gamma": 91.0}}}, "values": {"surface_energy_J_per_m2": 0.99, "ionisation_energy_eV": 4.03, "electron_affinity_eV": 1.18, "ionisation_energy_hse06_eV": 4.82, "electron_affinity_hse06_eV": 0.62, "gap_at_face_eV": 2.74, "empty_surface_states_below_conduction_bottom_eV": 0.12, "tensile_surface_stress_averaged_over_directions_N_per_m": 0.5, "outer_atoms_move_out_from_slab_middle_A": {"O": -0.03, "Ca": -0.25}}, "ground_state": {"method": "r²SCAN", "program": "dft", "energy_above_hull_meV_per_atom": 5, "magnetic_order": "none"}, "notes_on_the_results": {"notes": ["The lowest of the face's empty states lies only 1.29 eV under the vacuum level, and so may reach well outside the face."]}, "run_times": {"this_property": ["The learned potential PET-OMat, first guess at the structure, which DFT may not use (22 atoms): 9 s on 4 vCPUs (AMD EPYC).", "The learned potential PET-OMat, screening and relaxations of candidate slabs, 3 runs (at most 128 atoms): from 84 s (1 face) to 5.7 min (12 faces) on 16 vCPUs (AMD EPYC), summing to 9.3 min.", "r²SCAN relaxation in a fixed cell, 9 runs (cell with vacuum): from 26 s (66 atoms, 6 k-points, 5 steps) to 4.0 min (110 atoms, 24 k-points, 5 steps) on 16 vCPUs (AMD EPYC), summing to 10 min.", "r²SCAN single point, 13 runs: from 15 s (66 atoms, 4 k-points, cell with vacuum) to 5.5 min (110 atoms, 54 k-points, cell with vacuum) on 16 vCPUs, summing to 17 min.", "r²SCAN single point, 4 runs: from 13 s (22 atoms, 4×4×4 k-mesh) to 35 s (44 atoms, 4 k-points, cell with vacuum) on 4 vCPUs (AMD EPYC), summing to 92 s.", "r²SCAN single point with band energies, 4 runs (cell with vacuum): from 89 s (66 atoms, 16 k-points, bands at 20 k-points) to 8.2 min (110 atoms, 54 k-points, bands at 14 k-points) on 16 vCPUs (AMD EPYC), summing to 14 min.", "r²SCAN single point with band energies (22 atoms, 32 k-points, bands at 1 k-point): 11 s on 4 vCPUs (AMD EPYC).", "HSE06 single point, 5 runs: from 16 s (22 atoms, 32 k-points) to 6.5 min (66 atoms, 12 k-points, cell with vacuum) on 16 vCPUs (AMD EPYC), summing to 10 min.", "Together these used 16 vCPU-hours.", "These runs were for 4 cuts of its faces together."]}}